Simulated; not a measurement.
{"formula": "ScMg2Pd2Zn2", "space_group": "C2/m", "property": "orbital make-up of the electronic states", "method": {"name": "r²SCAN, with Löwdin's projections of the states", "program": "our DFT code", "known_error": "In our tests on 61 crystals, our DFT code and VASP agreed within 0.05 eV on a centre and 1 point on a share nine times in ten, but another choice of orbitals often changes a share by 10 to 60% of itself, and typically moves a centre by 0.1 eV, or by 0.3 for an early metal's d and 0.7 for a metal's p."}, "notes": ["Our DFT code projects the states on free atoms' orbitals, made orthogonal by Löwdin's method, and our own script averages over energy, so counts and shares are approximate.", "A shell's centre is the mean energy of the middle 80% of its filled states, over all its element's atoms, and its marks are the means around their 10% and 90% points. Its count includes its share of the bonds, so a formally empty shell has one too.", "In our tests against measurement (in arXiv:1505.05245 and arXiv:2007.11150), r²SCAN put the d states of Zn and Cd 1.6 to 3.2 eV too high.", "Energies are from the Fermi level, and states are counted down to −12 eV, or −17 for Sc 3d and Zn 3d. A shell may have gaps between its marks, so its centre is a mean and needn't be a level. Weight in a distant band can pull a mark far out, and the centre too.", "Densities of states are of both spins, and are converged to about 5%, except beside narrow peaks and in dips. Those at the Fermi level are averaged over about 0.1 eV, so beside a steep edge they take in its tail.", "The d shell of Sc is wide enough to take in part of the neighbours' states, so its weight in the filled states and at the Fermi level can be too high."], "caution": "Some of these results are doubtful; see the notes after them.", "structure": {"cell": {"a": 7.802, "b": 4.511, "c": 7.121, "beta": 111.67}, "sites": [["Sc", "2a", 0, 0, 0], ["Mg", "4i", 0.4255, 0, 0.2745], ["Pd", "4i", 0.2843, 0, 0.8559], ["Zn", "4i", 0.1537, 0, 0.4614]], "relaxed_in": "r²SCAN", "starting_structure": "a calculated one from the Alexandria database"}, "values": {"filled_shells": {"Sc 3d": {"electrons_per_atom": 1.9, "centre_eV": -2.39, "lower_mark_eV": -4.6, "upper_mark_eV": -0.3}, "Pd 4d": {"electrons_per_atom": 9.5, "centre_eV": -3.54, "lower_mark_eV": -4.5, "upper_mark_eV": -2.4}, "Zn 3d": {"electrons_per_atom": 10.0, "centre_eV": -7.58, "lower_mark_eV": -7.9, "upper_mark_eV": -7.2}}, "states_at_the_fermi_level_per_eV_per_atom": 0.39, "mean_states_per_eV_per_atom_in_ranges_from_the_fermi_level": {"−1.5 to 0 eV": 0.37, "−0.3 to 0 eV": 0.37, "0 to 0.3 eV": 0.41, "0 to 1.5 eV": 0.43}, "shares_at_the_fermi_level_percent": {"Sc 3d": 34, "Pd 4d": 13, "the rest": 53}, "states_at_the_fermi_level_per_eV_per_atom_of_its_element": {"Sc 3d": 0.93, "Pd 4d": 0.18, "Zn 3d": 0.005}}, "ground_state": {"method": "r²SCAN", "program": "our DFT code", "energy_above_hull_meV_per_atom": 70, "magnetic_order": "none"}, "notes_on_the_results": {"notes": ["Within 1.5 eV of the Fermi level the density of states, per eV and atom and averaged over about 0.1 eV, is highest (0.69) at +1.30 eV. Within 1.5 eV of the Fermi level it is lowest (0.25) at +0.65 eV.", "The rest of the states lies in shells that aren't named, such as most elements' outer s, or in no orbital, as between the atoms. At the Fermi level it is so large that the named shells are a poor description. Most metals' empty p shells aren't projected on, so their neighbours' counts and shares take in part of that weight.", "The remaining notes are on the crystal's structure and ground state.", "The crystal's structure is within 0.1 Å of space group R-3m."]}, "run_times": {"this_property": ["Our DFT code, r²SCAN single point with density of states (7 atoms, 10×10×10 k-mesh, 18×18×18 k-mesh for the density of states): 44 s on 16 vCPUs (AMD EPYC)."]}}